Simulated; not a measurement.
{"formula": "Pd2AgZn2", "space_group": "P4/mbm", "property": "orbital make-up of the electronic states", "method": {"name": "r²SCAN, with Löwdin's projections of the states", "program": "our DFT code", "known_error": "In our tests on 61 crystals, our DFT code and VASP agreed within 0.05 eV on a centre and 1 point on a share nine times in ten, but another choice of orbitals often changes a share by 10 to 60% of itself, and typically moves a centre by 0.1 eV, or by 0.3 for an early metal's d and 0.7 for a metal's p."}, "notes": ["Our DFT code projects the states on free atoms' orbitals, made orthogonal by Löwdin's method, and our own script averages over energy, so counts and shares are approximate.", "A shell's centre is the mean energy of the middle 80% of its filled states, over all its element's atoms, and its marks are the means around their 10% and 90% points. Its count includes its share of the bonds, so a formally empty shell has one too.", "In our tests against measurement (in arXiv:1505.05245 and arXiv:2007.11150), r²SCAN put the d states of Zn and Cd 1.6 to 3.2 eV too high.", "Energies are from the Fermi level, and states are counted down to −12 eV, or −17 for Zn 3d. A shell may have gaps between its marks, so its centre is a mean and needn't be a level. Weight in a distant band can pull a mark far out, and the centre too.", "Densities of states are of both spins, and are converged to about 5%, except beside narrow peaks and in dips. Those at the Fermi level are averaged over about 0.1 eV, so beside a steep edge they take in its tail."], "caution": "Some of these results are doubtful; see the notes after them.", "values": {"filled_shells": {"Pd 4d": {"electrons_per_atom": 9.6, "centre_eV": -3.06, "lower_mark_eV": -5.3, "upper_mark_eV": -1.9}, "Ag 4d": {"electrons_per_atom": 9.9, "centre_eV": -4.61, "lower_mark_eV": -5.6, "upper_mark_eV": -3.1}, "Zn 3d": {"electrons_per_atom": 10.0, "centre_eV": -7.38, "lower_mark_eV": -7.7, "upper_mark_eV": -6.6}}, "states_at_the_fermi_level_per_eV_per_atom": 0.26, "mean_states_per_eV_per_atom_in_ranges_from_the_fermi_level": {"−1.5 to 0 eV": 0.28, "−0.3 to 0 eV": 0.27, "0 to 0.3 eV": 0.27, "0 to 1.5 eV": 0.29}, "shares_at_the_fermi_level_percent": {"Pd 4d": 21, "Ag 4d": 3, "Zn 3d": 1, "the rest": 75}, "states_at_the_fermi_level_per_eV_per_atom_of_its_element": {"Pd 4d": 0.14, "Ag 4d": 0.04, "Zn 3d": 0.006}}, "structure": {"cell": {"a": 7.224, "c": 2.889}, "sites": [["Pd", "4g", 0.1602, 0.6602, 0], ["Ag", "2b", 0, 0, 0.5], ["Zn", "4h", 0.364, 0.864, 0.5]], "relaxed_in": "r²SCAN", "starting_structure": "a calculated one from the Alexandria database"}, "ground_state": {"method": "r²SCAN", "program": "our DFT code", "energy_above_hull_meV_per_atom": 91, "magnetic_order": "none"}, "notes_on_the_results": {"notes": ["Within 1.5 eV of the Fermi level the density of states, per eV and atom and averaged over about 0.1 eV, is highest (0.46) at the lower end of that range. Within 1.5 eV of the Fermi level it is lowest (0.24) at the upper end of that range.", "The rest of the states lies in shells that aren't named, such as most elements' outer s, or in no orbital, as between the atoms. At the Fermi level it is so large that the named shells are a poor description. Most metals' empty p shells aren't projected on, so their neighbours' counts and shares take in part of that weight."]}, "run_times": {"this_property": ["Our DFT code, r²SCAN single point with density of states (10 atoms, 300 k-points, 1,863-point k-mesh for the density of states): 26 s on 16 vCPUs (Intel Xeon)."]}}